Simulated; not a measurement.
{"formula": "Li4Mn3Sn(PO4)4", "space_group": "Pm", "property": "magnetic ground state among collinear orders", "method": {"name": "r²SCAN+U (U = 1.7 eV on Mn)", "program": "dft", "known_error": "On oxides and halides with a U in our tests, it told rightly whether a magnet has a net moment or is an antiferromagnet in 158 of 184, missed measured ordered moments by 0.3 μB on average, and gave an order to 10 of 11 that really have none. Its competing phases and elements may have used any of our builds. Put on one zero, their energies agreed within 0.13 meV per atom in nine of ten, but about one magnetic run in fifty ended in another state."}, "notes": ["The moments are spins alone, and a site's is that within a sphere whose radius is about 0.4 of its atom's shortest bond.", "A label such as Mn1 counts that element's sites, in the structure's order.", "The values with spin–orbit coupling rest on a further run, with no atom moved and the spins started along c. All the others leave it out.", "In our tests on oxides of divalent Mn or Ni, the gap in r²SCAN with a U was mostly too narrow, by up to 1.8 eV."], "caution": "Some of these results are doubtful; see the notes after them.", "structure": {"cell": {"a": 4.772, "b": 6.111, "c": 10.961, "beta": 92.81}, "sites": [["Li", "2c", 0, 0.2575, 0], ["Li", "2c", 0.5502, 0.2399, 0.4756], ["Mn", "1a", 0.4941, 0, 0.7914], ["Mn", "1a", 0.9956, 0, 0.2649], ["Mn", "1b", 0.4825, 0.5, 0.2035], ["Sn", "1b", 0.0236, 0.5, 0.6996], ["P", "1a", 0.1401, 0, 0.5646], ["P", "1a", 0.4105, 0, 0.0845], ["P", "1b", 0.5748, 0.5, 0.9183], ["P", "1b", 0.9404, 0.5, 0.3822], ["O", "1a", 0.2577, 0, 0.4359], ["O", "1a", 0.2697, 0, 0.9541], ["O", "1a", 0.7295, 0, 0.0884], ["O", "1a", 0.8225, 0, 0.5635], ["O", "1b", 0.2589, 0.5, 0.3831], ["O", "1b", 0.2579, 0.5, 0.9277], ["O", "1b", 0.7304, 0.5, 0.0456], ["O", "1b", 0.8208, 0.5, 0.5116], ["O", "2c", 0.2769, 0.1987, 0.6358], ["O", "2c", 0.2859, 0.1999, 0.1515], ["O", "2c", 0.6806, 0.2945, 0.8502], ["O", "2c", 0.8037, 0.2978, 0.3175]], "relaxed_in": "r²SCAN+U (U = 1.7 eV on Mn)", "starting_structure": "a calculated one from the Materials Project"}, "values": {"magnetic_order": "ferrimagnetic", "kind_of_order_is_decided_in_this_method": false, "net_moment_μB_per_formula_unit": 5.0, "magnetisation_T": 0.18, "site_moments_μB": {"Mn1": 4.19, "Mn2": 4.24, "Mn3": -4.24}, "with_spin_orbit": {"sizes_of_spin_moments_μB": {"Mn": 4.22}, "net_spin_moment_μB_per_formula_unit": 5.0}, "without_it_on_the_same_k_points": {"sizes_of_spin_moments_μB": {"Mn": 4.23}, "net_spin_moment_μB_per_formula_unit": 5.0}, "list_of_orders": [{"order": "spins opposed in all of the Mn2–Mn3 pairs at 3.92 Å, all at 3.95 Å, all of the Mn1–Mn3 pairs at 5.46 Å and all of the Mn1–Mn2 pairs at 6.13 Å", "energy_meV_per_magnetic_atom": -9.2}, {"order": "the ground state's order (spins opposed in all of the Mn2–Mn3 pairs at 3.92 Å, all at 3.95 Å, all of the Mn1–Mn3 pairs at 5.46 Å and none of the Mn1–Mn2 pairs at 6.13 Å)", "energy_meV_per_magnetic_atom": -9.1}, {"order": "spins opposed in all of the Mn2–Mn3 pairs at 3.92 Å, all at 3.95 Å, none of the Mn1–Mn3 pairs at 5.46 Å and all of the Mn1–Mn2 pairs at 6.13 Å", "energy_meV_per_magnetic_atom": -7.9}, {"order": "parallel spins", "energy_meV_per_magnetic_atom": 0}]}, "ground_state": {"method": "r²SCAN+U", "program": "dft", "energy_above_hull_meV_per_atom": 43}, "notes_on_the_results": {"notes": ["By their coarse meshes of k-points, the list's energies can be several meV off.", "The magnetic order is undecided, since the lowest states are too close to rank with confidence. One of them has opposed spins and no net moment, and the values are for another. Spins are opposed in all of the Mn2–Mn3 pairs at 3.92 Å and in all at 3.95 Å.", "No state is clearly lower than this one, of those found from 24 collinear starts. The list's distances and energies, per Mn, are from rougher runs with fewer k-points, on the structure relaxed from parallel spins. With the full k-points, and relaxed only where that promised a gain, this state lies 9.1 meV per Mn below parallel spins. Relaxing this order promised next to no gain, so its structure is the one to which the parallel start relaxed. The list leaves out further states, from −7.9 up."]}}